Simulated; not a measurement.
{"formula": "Sr3Ni4Si4", "space_group": "Immm", "property": "plasma frequency and Fermi velocity", "method": {"name": "r²SCAN", "program": "The DFT code and BoltzTraP2 26.3.1", "known_error": "In our tests on 28 metals, its plasma frequencies missed the measured ones by 13% in the median and were mostly too high, most of all in the magnets Fe and FeSn, at 1.7 and 2.6 times the measured."}, "notes": ["BoltzTraP2 interpolated the bands from 1208 irreducible k-points. The sums over the Fermi surface are at 300 K, without spin–orbit coupling. The plasma frequency is Drude's, unscreened. All electrons are taken to have one mean free path λ, which isn't calculated. Correlations that make electrons heavier are left out."], "values": {"plasma_frequency_eV": 3.43, "rms_fermi_velocity_1e5_m_per_s": 4.0, "resistivity_times_mean_free_path_1e-16_ohm_m2": 17.9, "lowest_plasma_frequency_eV": 2.08, "highest_plasma_frequency_eV": 4.39, "resistivity_times_mean_free_path_along_best_axis_1e-16_ohm_m2": 11.7, "resistivity_times_mean_free_path_along_worst_axis_1e-16_ohm_m2": 47.2}, "structure": {"cell": {"a": 4.074, "b": 4.354, "c": 23.355}, "sites": [["Sr", "2a", 0, 0, 0], ["Sr", "4j", 0.5, 0, 0.1484], ["Ni", "4i", 0, 0, 0.2483], ["Ni", "4j", 0.5, 0, 0.398], ["Si", "4i", 0, 0, 0.4486], ["Si", "4j", 0.5, 0, 0.2956]], "relaxed_in": "r²SCAN", "starting_structure": "a calculated one from the Alexandria database"}, "ground_state": {"method": "r²SCAN", "program": "dft", "energy_above_hull_meV_per_atom": 94, "magnetic_order": "none"}, "notes_on_the_results": {"notes": ["The plasma frequency is 4.39 eV along a, 3.43 along b and 2.08 along c, with a root mean square of 3.43. On their own k-mesh, these sums have 0.53 states per eV and atom at the Fermi level.", "The resistivity times λ is 11.7 × 10⁻¹⁶ Ω m² along a, 16.2 along b and 47.2 along c, with a harmonic mean of 17.9."]}, "run_times": {"this_property": ["r²SCAN single point with band energies, 7 runs (11 atoms, 240 k-points): from 11 s (bands at 82 k-points) to 60 s (bands at 1,208 k-points) on 16 vCPUs (AMD EPYC), summing to 2.8 min.", "BoltzTraP2, band interpolation and Boltzmann transport, 4 runs (11 atoms, 9 bands): from 3 s (82 irreducible k-points) to 9 s (1,208 irreducible k-points) on 4 vCPUs (AMD EPYC), summing to 22 s.", "Together these used 47 vCPU-minutes."]}}